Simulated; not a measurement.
{"material": "amorphous Ga₁O₁.₂₉N₀.₁₄ on monolayer MoTe₂", "family": "amorphous insulators on monolayer channels", "design": {"channel": "MoTe2", "host": "Ga", "guest": null, "share": 0.5, "nitrogen": 0.1}, "what": "one periodic stack of amorphous Ga₁O₁.₂₉N₀.₁₄ and monolayer MoTe₂, with two interfaces", "formula": "Ga70Mo12H8N10O94Te24", "method": "A stack is periodic, with one perfect trigonal prismatic sheet of 12 formula units between the two faces of a film of the insulator. The film was melted and quenched alone by the learned potential PET-MAD, with every mass set to 25 u, and four hydrogens on each face, which extra anions balance (two H₂O in an oxide). Restraints kept it within 21 Å, the anions apart, and each hydrogen on an anion near its face. That potential, with D3's dispersion, laid the sheet on the film and set the stack's height. Then r²SCAN+rVV10 relaxed its atoms for up to about eight steps at Γ, and r²SCAN at one other k-point lined up the sheet and the film's middle by the potentials at their atoms. The insulator's edges are medians over 6 cells of the glass alone, which PET-MAD quenched and r²SCAN relaxed. They are from PBE0 with 1/ε∞ of exact exchange, in one snapshot of PET-MAD's zero-point and 300 K vibrations. The sheet is cut from the 2H crystal, as r²SCAN+rVV10 relaxes that. Its edges are the free sheet's in HSE06, each moved as spin–orbit coupling moves r²SCAN's. The code is our DFT code, but for the crystal, the spin–orbit shifts and the glass's ε∞, which are VASP's.", "check_against_measurements": {"summary": "This method failed its check, against 20 barriers for holes by photoemission on MoS₂ and WS₂ of one or more layers. A change of insulator was 1.31 eV off (root mean square), where 0.5 was allowed and predicting no change gives 1.28. The values were 1.0 eV off, and the worst, one each of TiO₂ and ZnO, 2.5 eV. Three changes of channel on silica were 0.95 eV off, against 0.57. Six conduction edges by internal photoemission were from 0.4 eV too low to 1.4 eV too high. These figures are from before hydrogen was tethered to the anions in the melt. The channel's gap, which the barrier for electrons subtracts, is unchecked, as are the density, the permittivity and the bonds.", "properties": {}}, "caveats": ["The barriers rest on the dipoles of the film's faces, which the potential and the assumed amount of hydrogen set, and the standard errors leave that out. The potential feels no long-range field, and nothing keeps a film unpolarised. So a stack's barriers are for the film's middle, between faces whose own can differ by 2 eV. An insulator that is grown on a sheet may meet it quite differently, and its screening of the sheet's gap isn't included.", "A stack has a gap if r²SCAN gives it over 0.3 eV at its one k-point. The others are averaged in, and the mean is unsound if they are the majority.", "By our own rule, a cell is partly crystallised if its cations' strongest Bragg peak is over half a perfect crystal's. Glassy ones have 0.15 to 0.4 of it, and some lie between.", "The hybrid's gaps of these glasses can miss those of real films by about 2 eV either way. Silica's is 9.9 eV against a measured 8.9 (Afanas'ev and Stesmans, 2000).", "The quick quench leaves defects in some films, such as molecules of water, or silicon with under four anions."], "this_stack": {"electron_barrier_ev": -0.344, "hole_barrier_ev": 3.264, "r2scan_gap_at_one_k_point_ev": 1.234}, "mean_of_all_stacks": {"electron_barrier_ev": -0.488, "hole_barrier_ev": 3.404, "percent_with_a_gap": 93.75}, "partly_crystallised": false, "strongest_bragg_peak_of_the_cations": 0.192, "closest_pair_across_without_hydrogen": {"atoms": "Te–O", "angstrom": 3.11}, "hydrogens_on_no_anion": 0, "oxygens_with_two_or_more_hydrogens": 0, "quench_ps": 16.2, "structure_from_learned_potential": {"lattice_angstrom": [[12.271, 0.0, 0.0], [-6.135, 10.627, 0.0], [0.0, 0.0, 25.758]], "sites_fractional": [["Mo", 0.1632, 0.6656, 0.0719], ["Te", 0.8295, 0.3313, 0.0002], ["Te", 0.8283, 0.3301, 0.1402], ["Mo", 0.3312, 0.9976, 0.0717], ["Te", 0.9945, 0.6629, 0.0028], ["Te", 0.994, 0.6635, 0.1416], ["Mo", 0.1628, 0.1664, 0.071], ["Te", 0.8317, 0.8323, 0.9995], ["Te", 0.83, 0.8317, 0.1381], ["Mo", 0.3301, 0.4984, 0.0694], ["Te", 0.9975, 0.1665, 0.9998], ["Te", 0.9951, 0.1645, 0.1401], ["Mo", 0.4961, 0.831, 0.0698], ["Te", 0.1625, 0.5001, 0.001], ["Te", 0.164, 0.4977, 0.1401], ["Mo", 0.4941, 0.3297, 0.0686], ["Te", 0.1636, 0.9984, 0.0033], ["Te", 0.1629, 0.9979, 0.1409], ["Mo", 0.6626, 0.6655, 0.0684], ["Te", 0.3277, 0.3309, 0.9995], ["Te", 0.3307, 0.3325, 0.1397], ["Mo", 0.8308, 0.9991, 0.0694], ["Te", 0.4956, 0.6649, 0.9991], ["Te", 0.4964, 0.6648, 0.1388], ["Mo", 0.6629, 0.1645, 0.0701], ["Te", 0.3286, 0.8306, 0.001], ["Te", 0.3317, 0.8313, 0.1412], ["Mo", 0.8274, 0.4965, 0.0707], ["Te", 0.4955, 0.1623, 0.9999], ["Te", 0.4975, 0.1663, 0.14], ["Mo", 0.9963, 0.8306, 0.0709], ["Te", 0.6626, 0.4971, 0.9991], ["Te", 0.6578, 0.4973, 0.1374], ["Mo", 0.9959, 0.3317, 0.0705], ["Te", 0.6632, 0.998, 1.0], ["Te", 0.6632, 0.9969, 0.1396], ["O", 0.8271, 0.5261, 0.6716], ["O", 0.4488, 0.4685, 0.3104], ["O", 0.6894, 0.7971, 0.2285], ["N", 0.1341, 0.0699, 0.7759], ["Ga", 0.4147, 0.2946, 0.6499], ["Ga", 0.2115, 0.1445, 0.5734], ["O", 0.9017, 0.7806, 0.5094], ["Ga", 0.5985, 0.4727, 0.301], ["O", 0.1682, 0.4695, 0.6911], ["N", 0.5735, 0.8617, 0.5666], ["Ga", 0.7372, 0.1909, 0.7728], ["Ga", 0.965, 0.246, 0.8433], ["O", 0.2387, 0.4657, 0.5887], ["Ga", 0.3171, 0.4595, 0.5265], ["Ga", 0.102, 0.4782, 0.5711], ["O", 0.3449, 0.6386, 0.8752], ["O", 0.4185, 0.8959, 0.3621], ["N", 0.9667, 0.7898, 0.284], ["Ga", 0.4324, 0.446, 0.7489], ["Ga", 0.0739, 0.5491, 0.6852], ["N", 0.3064, 0.9416, 0.7438], ["O", 0.3388, 0.7213, 0.654], ["O", 0.1732, 0.0824, 0.653], ["O", 0.9074, 0.4518, 0.3039], ["Ga", 0.5074, 0.8284, 0.6353], ["O", 0.8489, 0.6178, 0.3629], ["O", 0.8238, 0.252, 0.8324], ["Ga", 0.0079, 0.7306, 0.3956], ["Ga", 0.7054, 0.4475, 0.6229], ["O", 0.5916, 0.2941, 0.4912], ["O", 0.6093, 0.1539, 0.3394], ["O", 0.0979, 0.536, 0.507], ["O", 0.0553, 0.0306, 0.4637], ["Ga", 0.0852, 0.9093, 0.6361], ["Ga", 0.0251, 0.3211, 0.724], ["Ga", 0.8171, 0.2883, 0.5725], ["O", 0.2339, 0.598, 0.3185], ["Ga", 0.5053, 0.53, 0.4393], ["Ga", 0.5582, 0.1249, 0.6033], ["O", 0.5675, 0.4498, 0.6476], ["N", 0.633, 0.3717, 0.3459], ["Ga", 0.0086, 0.1464, 0.4888], ["Ga", 0.8826, 0.5984, 0.2945], ["O", 0.7505, 0.5237, 0.5584], ["Ga", 0.1424, 0.9235, 0.7545], ["O", 0.0158, 0.8602, 0.7066], ["Ga", 0.1797, 0.5842, 0.8619], ["O", 0.3708, 0.912, 0.8519], ["O", 0.6929, 0.7085, 0.5907], ["O", 0.9493, 0.0937, 0.8573], ["O", 0.0687, 0.6757, 0.3367], ["Ga", 0.8678, 0.8281, 0.335], ["O", 0.2322, 0.8985, 0.6322], ["O", 0.8064, 0.3825, 0.4133], ["O", 0.4304, 0.175, 0.8117], ["Ga", 0.4363, 0.1385, 0.4888], ["O", 0.6937, 0.2976, 0.6108], ["O", 0.001, 0.6381, 0.4536], ["O", 0.1048, 0.4038, 0.8719], ["O", 0.6595, 0.0989, 0.4415], ["O", 0.4133, 0.0897, 0.4197], ["Ga", 0.5532, 0.6923, 0.5423], ["Ga", 0.4923, 0.2027, 0.3565], ["O", 0.0588, 0.4528, 0.4018], ["Ga", 0.616, 0.4585, 0.51], ["O", 0.5049, 0.8754, 0.4645], ["O", 0.3363, 0.2912, 0.714], ["Ga", 0.2095, 0.8541, 0.8664], ["O", 0.6294, 0.8876, 0.6913], ["Ga", 0.7738, 0.304, 0.3381], ["O", 0.081, 0.587, 0.6136], ["O", 0.2807, 0.2832, 0.86], ["O", 0.9123, 0.8218, 0.4068], ["O", 0.6311, 0.9603, 0.2958], ["Ga", 0.7829, 0.7409, 0.4549], ["Ga", 0.6856, 0.9506, 0.4602], ["O", 0.1311, 0.71, 0.7008], ["O", 0.188, 0.8775, 0.4771], ["O", 0.7022, 0.1221, 0.5738], ["O", 0.2814, 0.7773, 0.5485], ["Ga", 0.5811, 0.3339, 0.8089], ["O", 0.8492, 0.2056, 0.33], ["O", 0.5671, 0.459, 0.7809], ["Ga", 0.7985, 0.0246, 0.6935], ["Ga", 0.427, 0.0228, 0.7985], ["O", 0.2033, 0.1786, 0.3918], ["O", 0.8979, 0.6182, 0.8795], ["Ga", 0.451, 0.89, 0.531], ["Ga", 0.5931, 0.6194, 0.6521], ["O", 0.0795, 0.2861, 0.7848], ["O", 0.2662, 0.8418, 0.2678], ["O", 0.7299, 0.7012, 0.7026], ["O", 0.2069, 0.0099, 0.8777], ["Ga", 0.9659, 0.4704, 0.4563], ["O", 0.8286, 0.039, 0.5064], ["O", 0.494, 0.9807, 0.6461], ["Ga", 0.3628, 0.556, 0.3331], ["Ga", 0.2793, 0.2521, 0.4545], ["Ga", 0.0832, 0.0122, 0.3911], ["Ga", 0.3299, 0.3071, 0.3474], ["Ga", 0.5587, 0.8813, 0.7556], ["Ga", 0.2651, 0.1481, 0.8282], ["Ga", 0.2183, 0.3749, 0.8328], ["O", 0.8701, 0.6146, 0.7608], ["O", 0.4782, 0.6477, 0.6137], ["O", 0.9415, 0.7508, 0.6226], ["O", 0.3277, 0.299, 0.5952], ["O", 0.8517, 0.344, 0.5055], ["O", 0.3475, 0.4954, 0.794], ["Ga", 0.8833, 0.6965, 0.6929], ["Ga", 0.5954, 0.0094, 0.3667], ["O", 0.9778, 0.197, 0.4236], ["Ga", 0.3945, 0.7093, 0.4447], ["Ga", 0.7399, 0.995, 0.5685], ["O", 0.4212, 0.3634, 0.4148], ["O", 0.668, 0.7859, 0.4782], ["O", 0.8321, 0.1775, 0.72], ["Ga", 0.3429, 0.7766, 0.307], ["O", 0.2318, 0.3885, 0.3524], ["O", 0.6827, 0.3758, 0.8658], ["Ga", 0.8199, 0.4553, 0.7367], ["O", 0.0948, 0.816, 0.8123], ["Ga", 0.7407, 0.786, 0.7636], ["O", 0.7181, 0.9639, 0.3893], ["O", 0.3952, 0.7595, 0.763], ["O", 0.3824, 0.6358, 0.5082], ["O", 0.4539, 0.7142, 0.2968], ["O", 0.4506, 0.1638, 0.6477], ["Ga", 0.0689, 0.9115, 0.5021], ["N", 0.1924, 0.3346, 0.4787], ["O", 0.5827, 0.0372, 0.7764], ["Ga", 0.1656, 0.7135, 0.4905], ["Ga", 0.2412, 0.7527, 0.7554], ["N", 0.4908, 0.5071, 0.5152], ["O", 0.9563, 0.0081, 0.3452], ["Ga", 0.9229, 0.7062, 0.8204], ["Ga", 0.0678, 0.5259, 0.3373], ["Ga", 0.223, 0.7492, 0.6179], ["Ga", 0.1392, 0.8405, 0.3034], ["O", 0.1499, 0.6176, 0.7973], ["Ga", 0.1316, 0.3513, 0.4118], ["Ga", 0.8298, 0.7012, 0.5697], ["O", 0.2648, 0.7416, 0.4316], ["N", 0.7334, 0.5515, 0.2543], ["Ga", 0.0029, 0.1925, 0.6153], ["O", 0.8507, 0.0381, 0.6253], ["Ga", 0.9625, 0.0058, 0.8042], ["O", 0.3739, 0.2025, 0.3152], ["O", 0.6996, 0.7412, 0.3335], ["Ga", 0.4216, 0.663, 0.8135], ["Ga", 0.3648, 1.0, 0.6754], ["O", 0.4499, 0.5579, 0.6985], ["Ga", 0.7262, 0.4831, 0.3981], ["Ga", 0.3231, 0.5542, 0.6525], ["Ga", 0.7116, 0.2542, 0.4628], ["O", 0.0539, 0.2098, 0.6832], ["O", 0.0698, 0.1666, 0.5582], ["Ga", 0.2957, 0.9119, 0.4082], ["O", 0.4345, 0.6125, 0.4018], ["Ga", 0.8776, 0.0996, 0.3683], ["N", 0.679, 0.5619, 0.4474], ["O", 0.9703, 0.3238, 0.5989], ["O", 0.5972, 0.7731, 0.7948], ["O", 0.8402, 0.9613, 0.7496], ["O", 0.4641, 0.05, 0.5407], ["Ga", 0.1664, 0.1633, 0.7116], ["N", 0.1493, 0.9012, 0.3733], ["O", 0.6838, 0.3075, 0.7578], ["O", 0.1109, 0.9718, 0.5674], ["O", 0.9487, 0.4224, 0.7237], ["O", 0.1339, 0.6945, 0.8995], ["Ga", 0.6256, 0.8048, 0.2916], ["O", 0.3061, 0.1648, 0.5066], ["O", 0.866, 0.8204, 0.8133], ["H", 0.9496, 0.8119, 0.2479], ["H", 0.7049, 0.7272, 0.2316], ["H", 0.7061, 0.0362, 0.2845], ["H", 0.7218, 0.4775, 0.232], ["H", 0.0398, 0.6553, 0.895], ["H", 0.7292, 0.3308, 0.8637], ["H", 0.8221, 0.5344, 0.8774], ["H", 0.2228, 0.0429, 0.9129]]}, "structure_after_r2scan": {"lattice_angstrom": [[12.271, 0.0, 0.0], [-6.135, 10.627, 0.0], [0.0, 0.0, 25.758]], "sites_fractional": [["Mo", 0.1692, 0.7513, 0.0664], ["Te", 0.8367, 0.4036, 0.9919], ["Te", 0.8344, 0.403, 0.1373], ["Mo", 0.3512, 0.0699, 0.0654], ["Te", 0.0034, 0.7412, 0.9943], ["Te", 0.0006, 0.7353, 0.1382], ["Mo", 0.1694, 0.2553, 0.0653], ["Te", 0.8369, 0.9043, 0.992], ["Te", 0.8342, 0.9052, 0.1387], ["Mo", 0.3533, 0.5707, 0.0653], ["Te", 0.0018, 0.2374, 0.9921], ["Te", 0.0018, 0.2366, 0.1382], ["Mo", 0.4862, 0.8876, 0.0642], ["Te", 0.1703, 0.5692, 0.0033], ["Te", 0.1703, 0.5694, 0.1299], ["Mo", 0.4847, 0.3862, 0.0637], ["Te", 0.1683, 0.0717, 0.0042], ["Te", 0.1697, 0.0722, 0.1299], ["Mo", 0.6696, 0.7543, 0.0649], ["Te", 0.335, 0.4049, 0.9912], ["Te", 0.3377, 0.4043, 0.138], ["Mo", 0.8519, 0.0707, 0.0648], ["Te", 0.503, 0.7367, 0.9916], ["Te", 0.5035, 0.739, 0.1379], ["Mo", 0.6683, 0.2516, 0.0641], ["Te", 0.3321, 0.9015, 0.9928], ["Te", 0.3368, 0.9035, 0.1384], ["Mo", 0.8503, 0.5699, 0.0643], ["Te", 0.5009, 0.2347, 0.9912], ["Te", 0.5028, 0.2374, 0.1374], ["Mo", 0.9859, 0.8898, 0.0667], ["Te", 0.6683, 0.5707, 0.0002], ["Te", 0.667, 0.5695, 0.1259], ["Mo", 0.9871, 0.3878, 0.0655], ["Te", 0.6692, 0.0694, 0.0005], ["Te", 0.6685, 0.0699, 0.128], ["O", 0.8274, 0.5142, 0.6715], ["O", 0.4453, 0.4484, 0.3153], ["O", 0.6807, 0.7292, 0.2298], ["N", 0.1352, 0.0584, 0.7773], ["Ga", 0.4177, 0.2834, 0.6513], ["Ga", 0.2147, 0.1312, 0.5738], ["O", 0.8992, 0.7742, 0.5094], ["Ga", 0.5607, 0.3928, 0.3004], ["O", 0.1703, 0.4588, 0.6919], ["N", 0.5739, 0.8527, 0.5663], ["Ga", 0.7375, 0.178, 0.7727], ["Ga", 0.9667, 0.236, 0.8447], ["O", 0.2413, 0.4542, 0.5894], ["Ga", 0.3172, 0.45, 0.5261], ["Ga", 0.1024, 0.4651, 0.5731], ["O", 0.3459, 0.6277, 0.8754], ["O", 0.4094, 0.8675, 0.3566], ["N", 0.9517, 0.7573, 0.2848], ["Ga", 0.433, 0.4354, 0.7493], ["Ga", 0.0774, 0.5398, 0.6871], ["N", 0.3048, 0.9304, 0.7453], ["O", 0.3381, 0.7085, 0.654], ["O", 0.1723, 0.0709, 0.6536], ["O", 0.9013, 0.4391, 0.3053], ["Ga", 0.5072, 0.8163, 0.6353], ["O", 0.848, 0.5998, 0.3637], ["O", 0.8256, 0.2411, 0.8317], ["Ga", 0.0056, 0.7135, 0.3976], ["Ga", 0.7064, 0.4388, 0.6224], ["O", 0.5898, 0.2879, 0.4933], ["O", 0.6061, 0.1242, 0.3383], ["O", 0.1056, 0.5268, 0.5087], ["O", 0.0584, 0.0207, 0.4636], ["Ga", 0.0842, 0.8978, 0.6369], ["Ga", 0.0267, 0.3103, 0.7246], ["Ga", 0.8198, 0.2741, 0.5796], ["O", 0.222, 0.5662, 0.3159], ["Ga", 0.5039, 0.5185, 0.439], ["Ga", 0.5597, 0.1122, 0.6073], ["O", 0.5683, 0.4405, 0.6473], ["N", 0.6411, 0.3443, 0.3536], ["Ga", 0.0074, 0.1317, 0.4904], ["Ga", 0.8529, 0.5662, 0.2937], ["O", 0.75, 0.5171, 0.5585], ["Ga", 0.141, 0.9109, 0.7564], ["O", 0.0162, 0.8484, 0.7075], ["Ga", 0.1793, 0.5729, 0.8644], ["O", 0.3639, 0.894, 0.8503], ["O", 0.6936, 0.7015, 0.5909], ["O", 0.9498, 0.0824, 0.8574], ["O", 0.0818, 0.6621, 0.3462], ["Ga", 0.863, 0.8107, 0.3358], ["O", 0.2299, 0.8855, 0.6336], ["O", 0.8125, 0.3762, 0.4214], ["O", 0.43, 0.1626, 0.8133], ["Ga", 0.4417, 0.1265, 0.4907], ["O", 0.6896, 0.2875, 0.6098], ["O", 0.0007, 0.6287, 0.4583], ["O", 0.1058, 0.3932, 0.8731], ["O", 0.6572, 0.0938, 0.4665], ["O", 0.4132, 0.0701, 0.421], ["Ga", 0.5523, 0.6845, 0.5419], ["Ga", 0.4989, 0.1785, 0.3636], ["O", 0.0581, 0.4412, 0.4048], ["Ga", 0.6145, 0.4512, 0.5111], ["O", 0.4991, 0.8647, 0.4637], ["O", 0.337, 0.2809, 0.7144], ["Ga", 0.2077, 0.845, 0.8714], ["O", 0.6305, 0.8769, 0.6911], ["Ga", 0.7699, 0.2874, 0.3401], ["O", 0.0829, 0.5759, 0.6151], ["O", 0.2812, 0.2733, 0.8602], ["O", 0.912, 0.8073, 0.4072], ["O", 0.6316, 0.9244, 0.2862], ["Ga", 0.7793, 0.7335, 0.4548], ["Ga", 0.6809, 0.9519, 0.4616], ["O", 0.1306, 0.6988, 0.7036], ["O", 0.1883, 0.867, 0.4767], ["O", 0.7102, 0.1082, 0.5881], ["O", 0.2834, 0.7704, 0.5491], ["Ga", 0.5811, 0.3208, 0.8087], ["O", 0.8604, 0.2061, 0.3322], ["O", 0.5681, 0.4459, 0.78], ["Ga", 0.8, 0.0124, 0.6932], ["Ga", 0.4264, 0.0106, 0.7996], ["O", 0.2155, 0.1558, 0.3913], ["O", 0.8947, 0.6025, 0.879], ["Ga", 0.4532, 0.8832, 0.531], ["Ga", 0.5945, 0.6104, 0.6523], ["O", 0.0803, 0.2768, 0.7857], ["O", 0.2486, 0.8078, 0.2654], ["O", 0.731, 0.6904, 0.7027], ["O", 0.2076, 0.0005, 0.8809], ["Ga", 0.9698, 0.4627, 0.4607], ["O", 0.8314, 0.0289, 0.5082], ["O", 0.4892, 0.9646, 0.648], ["Ga", 0.3548, 0.5322, 0.3335], ["Ga", 0.2767, 0.234, 0.4557], ["Ga", 0.0798, 0.9951, 0.391], ["Ga", 0.3303, 0.294, 0.3514], ["Ga", 0.5591, 0.8703, 0.7552], ["Ga", 0.2648, 0.1359, 0.8307], ["Ga", 0.2197, 0.3661, 0.8337], ["O", 0.8712, 0.6025, 0.761], ["O", 0.4795, 0.6389, 0.6142], ["O", 0.941, 0.7393, 0.623], ["O", 0.3347, 0.2848, 0.5946], ["O", 0.8602, 0.3437, 0.5149], ["O", 0.3488, 0.485, 0.7942], ["Ga", 0.8844, 0.6847, 0.6935], ["Ga", 0.5831, 0.9688, 0.3502], ["O", 0.9789, 0.1811, 0.4244], ["Ga", 0.3936, 0.6981, 0.4447], ["Ga", 0.7431, 0.9819, 0.5701], ["O", 0.4216, 0.3494, 0.4178], ["O", 0.6668, 0.7822, 0.4773], ["O", 0.8324, 0.165, 0.7198], ["Ga", 0.3254, 0.7419, 0.3037], ["O", 0.2247, 0.3664, 0.3556], ["O", 0.6848, 0.3637, 0.8647], ["Ga", 0.8199, 0.443, 0.7367], ["O", 0.096, 0.8044, 0.8143], ["Ga", 0.7413, 0.7749, 0.7639], ["O", 0.7116, 0.969, 0.3901], ["O", 0.3954, 0.7498, 0.7625], ["O", 0.3807, 0.6261, 0.5086], ["O", 0.4454, 0.688, 0.2963], ["O", 0.4522, 0.1517, 0.6514], ["Ga", 0.0688, 0.8997, 0.5021], ["N", 0.1931, 0.3203, 0.4794], ["O", 0.5824, 0.0251, 0.7774], ["Ga", 0.168, 0.7044, 0.4919], ["Ga", 0.2401, 0.7431, 0.7588], ["N", 0.4916, 0.5017, 0.5155], ["O", 0.9527, 0.9938, 0.3463], ["Ga", 0.9238, 0.6941, 0.8209], ["Ga", 0.0591, 0.5049, 0.3386], ["Ga", 0.2242, 0.7385, 0.6182], ["Ga", 0.1257, 0.8071, 0.3043], ["O", 0.1538, 0.6025, 0.7981], ["Ga", 0.128, 0.3396, 0.4146], ["Ga", 0.8302, 0.6941, 0.5697], ["O", 0.2633, 0.7295, 0.4321], ["N", 0.6972, 0.5032, 0.26], ["Ga", 0.0071, 0.1774, 0.617], ["O", 0.8576, 0.0203, 0.6262], ["Ga", 0.9629, 0.9944, 0.8045], ["O", 0.4112, 0.2202, 0.3147], ["O", 0.6971, 0.7411, 0.3419], ["Ga", 0.4202, 0.6529, 0.8132], ["Ga", 0.362, 0.9861, 0.6771], ["O", 0.4512, 0.5473, 0.6988], ["Ga", 0.7281, 0.4703, 0.4018], ["Ga", 0.3245, 0.5432, 0.6531], ["Ga", 0.7203, 0.2553, 0.4723], ["O", 0.0568, 0.1985, 0.685], ["O", 0.0744, 0.1558, 0.559], ["Ga", 0.29, 0.8923, 0.407], ["O", 0.4272, 0.5959, 0.4023], ["Ga", 0.877, 0.0896, 0.3683], ["N", 0.6777, 0.5533, 0.4478], ["O", 0.9758, 0.3109, 0.6029], ["O", 0.5971, 0.7615, 0.7941], ["O", 0.841, 0.9497, 0.7498], ["O", 0.4658, 0.0411, 0.5446], ["Ga", 0.1681, 0.1511, 0.7132], ["N", 0.1458, 0.8857, 0.3719], ["O", 0.6838, 0.2943, 0.7574], ["O", 0.1108, 0.9585, 0.5677], ["O", 0.949, 0.4104, 0.7234], ["O", 0.1288, 0.6805, 0.8994], ["Ga", 0.6156, 0.7594, 0.2872], ["O", 0.3076, 0.1485, 0.5069], ["O", 0.8677, 0.8088, 0.8129], ["H", 0.9417, 0.7845, 0.2485], ["H", 0.6867, 0.6546, 0.2386], ["H", 0.7002, 0.9962, 0.2693], ["H", 0.6945, 0.489, 0.221], ["H", 0.0342, 0.6402, 0.8953], ["H", 0.7315, 0.3186, 0.8634], ["H", 0.8189, 0.5184, 0.8765], ["H", 0.1964, 0.028, 0.9153]]}, "definitions": "The barrier for holes is the channel's valence edge less the insulator's, and that for electrons is the insulator's conduction edge less the channel's. By our own rule, the glass's valence edge passes over one filled level for every 20 anions, which in oxides usually puts it 0.2 to 0.7 eV under the highest, and with nitrogen can put it further. Its conduction edge passes over up to as many empty levels that are spread over fewer than ten atoms.", "run_times": ["r²SCAN and HSE06 on the channel in our DFT code, 2 runs (3 to 12 atoms): 17 to 235 s each on 16 vCPUs (AMD EPYC, Intel Xeon).", "melt, quench and vibrations of the glass with PET-MAD, 6 runs (124 atoms): 2,705 to 3,780 s each on 4 vCPUs (AMD EPYC).", "r²SCAN relaxation of the glass in our DFT code, 6 runs (124 atoms): 162 to 2,187 s each on 16 vCPUs (AMD EPYC, Intel Xeon).", "levels of the glass in our DFT code, once with HSE06 and twice with dielectric-dependent PBE0, 6 runs (124 atoms): 413 to 1,172 s each on 16 vCPUs (AMD EPYC, Intel Xeon).", "melt and quench of the film with PET-MAD, 16 runs (182 atoms): 3,112 to 6,368 s each on 4 vCPUs (AMD EPYC).", "relaxation of the sheet on the film with PET-MAD and D3, 16 runs (218 atoms): 325 to 1,156 s each on 4 vCPUs (AMD EPYC, Intel Xeon).", "r²SCAN+rVV10 relaxation of the stack in our DFT code, 16 runs (218 atoms): 138 to 274 s each on 16 vCPUs (AMD EPYC, Intel Xeon)."]}